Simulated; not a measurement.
{"formula": "La2Pd4GaAl", "space_group": "P-3m1", "property": "optical response and colour of a metal", "method": {"name": "r²SCAN", "program": "dft", "known_error": "In our tests on 21 metals, its reflectance near 633 nm missed the measured one by 4 percentage points in the median, but by 19 to 28 in copper, TiN and AuAl₂, and in an earlier test by 38 in VN."}, "notes": ["The spectrum is that of independent particles, without local fields or spin–orbit coupling. The free electrons' damping isn't calculated, but taken as 0.1 eV. The transitions between bands are smeared by 0.1 eV, and their lifetimes, which would smooth peaks and dips, are left out.", "A reflectance is a flat surface's at normal incidence, and the colour is that of its mirror reflection in daylight. They and ε are means over polarisations. The film is free-standing and has that mean ε, and the sunlight is AM1.5G. The sphere is far smaller than the wavelength, and a value for a range is a mean over photon energy. The dip is the lowest clear local minimum from 390 to 750 nm, and its place is only rough.", "r²SCAN misplaces the f levels of La, so the transitions from or to them are unreliable.", "The lowest plasmon is taken as the first energy at which ε₁ rises through zero with an ε₂ under 2, or under 5 if that zero is sharp. The strongest peak of energy loss can lie far higher. Over 8 eV ε₁ often grazes zero, so the plasmon can be many eV wide, and another zero could have counted. Its energy hasn't been tested against measurement."], "structure": {"cell": {"a": 4.423, "c": 9.778}, "sites": [["La", "2d", "1/3", "2/3", 0.2482], ["Pd", "2d", "1/3", "2/3", 0.5644], ["Pd", "2d", "1/3", "2/3", 0.9343], ["Ga", "1a", 0, 0, 0], ["Al", "1b", 0, 0, 0.5]], "relaxed_in": "r²SCAN", "starting_structure": "a calculated one from the Open Quantum Materials Database"}, "values": {"unscreened_plasma_energy_of_free_electrons_eV": 4.83, "least_unscreened_plasma_energy_over_polarisations_eV": 3.5, "polarisation_of_plasmon_and_onset": "across c", "lowest_plasmon_eV": 11.97, "interband_onset_eV": null, "reflectance_percent": {"450 nm": 37, "550 nm": 42, "633 nm": 49, "650 nm": 51}, "permittivity_at_633_nm": {"ε1": -2.4, "ε2": 9.2}, "dip_in_reflectance": {"wavelength_nm": 480, "reflectance_percent": 35}, "interband_ε2": {"0.5 eV": 83, "0.75 eV": 40, "1 eV": 23, "1.25 eV": 12, "1.5 eV": 9.4, "2 eV": 8.9, "3 eV": 10, "5 eV": 7.0}, "plasmonic_quality_−ε1/ε2_at_633_nm": 0.27, "colour_CIELAB": {"L*": 71, "a*": 6, "b*": 6, "C*": 8}, "sunlight_absorbed_by_an_opaque_piece_percent": 40, "daylight_through_a_10_nm_film_percent": 44, "width_of_hyperbolic_range_eV": 0.0, "absorption_of_a_small_sphere_in_water_um2_per_um3": {"400 to 700 nm": 23, "700 to 1350 nm": 6.5}, "mean_interband_ε2_from_800_to_2500_nm": 28}, "ground_state": {"method": "r²SCAN", "program": "dft", "energy_above_hull_meV_per_atom": 16, "magnetic_order": "none"}, "notes_on_the_results": {"notes": ["The free electrons' plasma energy is 4.83 eV (5.4 across c and 3.5 along c). The plasmon is given for light polarised across c, where the crystal conducts best. That polarisation's ε₁ first rises through zero at 2.33 eV, but with an ε₂ of 7.6 that is too damped to count as a plasmon. The lowest zero that is sharp, or has little loss, is the plasmon at 11.97 eV.", "Up to 8 eV, the mean ε₂ of the transitions between bands has a local peak of 12 at 3.5 eV. For light polarised across c, the ε₂ of the transitions between bands is already over 1 at 0.3 eV, the lowest energy that is looked at, so no onset is given. A clear window, in which it stays under 1 just above the plasmon, is looked for only where the plasmon lies under 5 eV.", "Between 0.5 and 5 eV, a small sphere of it in water absorbs with its most prominent peak at 2.36 eV, where its cross-section for each volume is 26 μm² per μm³ and ε is 0.38 + 7.6i for the polarisation that absorbs most. By 5 eV that cross-section has risen further, to 67. The sphere's plasmon needs ε₁ near −3.5 and a small ε₂.", "From 6.52 eV to 6.89 eV, ε₁ is negative for one polarisation and positive for another, and that is the widest of several such stretches. But to count as hyperbolic it has to be larger in size than ε₂ in both, and no such range is 0.05 eV wide. Within that stretch it comes nearest at 6.72 eV, where ε is −1.9 + 3.8i across c and 0.90 + 5.0i along c."]}, "run_times": {"this_property": ["r²SCAN single point with independent-particle optics (8 atoms, 450 k-points, 149 bands, k·p interpolation between the k-points): 96 s on 4 vCPUs (AMD EPYC)."]}}